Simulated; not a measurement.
{"formula": "Ca2CuAg3", "space_group": "Fmmm", "property": "Bader charges", "method": {"name": "r²SCAN, with Bader's analysis of the density", "program": "our DFT code", "known_error": "In our tests on over 100 crystals, our DFT code's and VASP's mean charges of an element differed by 0.01 e in the median, and by about 0.3 e at most, in perchlorates, where our DFT code's match a calculation with all the electrons."}, "notes": ["A Bader charge is not an oxidation state: in a salt it's usually smaller, and in an alloy it also counts how the atoms share the space.", "Our own script averages the atoms' charges, and gives any maximum of the density on a bond between two like atoms of a non-metal or metalloid to those atoms.", "Electrons between the atoms, as in an electride, count as an atom's unless the density has a maximum there."], "values": {"mean_charges_e": {"Ca": 1.4, "Cu": -0.51, "Ag": -0.76}, "mean_basin_volumes_Å3": {"Ca": 14.7, "Cu": 22.0, "Ag": 27.7}}, "structure": {"cell": {"a": 7.389, "b": 9.172, "c": 15.864}, "sites": [["Ca", "8f", 0.25, 0.25, 0.25], ["Ca", "8g", 0.2504, 0, 0], ["Cu", "8i", 0, 0, 0.1664], ["Ag", "8i", 0, 0, 0.3281], ["Ag", "16m", 0, 0.2421, 0.086]], "relaxed_in": "r²SCAN", "starting_structure": "a calculated one from the Alexandria database"}, "ground_state": {"method": "r²SCAN", "program": "our DFT code", "energy_above_hull_meV_per_atom": 62, "magnetic_order": "none"}, "run_times": {"this_property": ["Our DFT code, r²SCAN single point with Bader charges (12 atoms, 320 k-points): 60 s on 4 vCPUs (Intel Xeon)."]}}